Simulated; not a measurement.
{"formula": "RbCuI2Br6", "space_group": "P-1", "property": "refractive index and optical absorption", "method": {"name": "r²SCAN+rVV10 by independent particles, moved to HSE06's gap, without excitons, local fields, phonons or spin–orbit coupling", "program": "dft", "known_error": "In our tests on 54 crystals with direct gaps over 1.2 eV, it missed the refractive index measured below the gap by 3% on average, while Abbe numbers were about a quarter too high, and absorption near the edge was often only half the measured."}, "notes": ["The onsets share the error of HSE06's gap. In our tests on 80 compounds of Cu or Ag, HSE06 missed the measured gap by 0.35 eV on average, and was usually too narrow.", "Coordinates of k are in the reciprocal axes of the conventional cell.", "The remaining notes are on the crystal's structure and ground state.", "r²SCAN+rVV10 puts Cu's and Ag's filled d levels too high, so such a compound's gap is typically 1 to 2 eV too narrow, and can close."], "caution": "Some of these results are doubtful; see the notes after them.", "structure": {"cell": {"a": 6.987, "b": 7.327, "c": 7.959, "alpha": 91.82, "beta": 100.11, "gamma": 119.52}, "sites": [["Rb", "1a", 0, 0, 0], ["Cu", "1g", 0, 0.5, 0.5], ["I", "2i", 0.3367, 0.617, 0.0774], ["Br", "2i", 0.1157, 0.8155, 0.3846], ["Br", "2i", 0.2135, 0.3985, 0.3585], ["Br", "2i", 0.435, 0.7831, 0.7952]], "relaxed_in": "r²SCAN+rVV10", "starting_structure": "a calculated one from the Alexandria database"}, "values": {"refractive_index_at_long_wavelengths": 3.01, "electronic_permittivity": 10.1, "refractive_index_at_589_nm": 1.77, "refractive_index_at_589_nm_by_polarisation": {"at 31° from a": 0.78, "at 60° from c": 1.75, "at 38° from b": 2.77}, "birefringence_at_long_wavelengths": 2.503, "birefringence_at_589_nm": 1.994, "abbe_number": null, "onset_of_direct_absorption_at_1_per_μm_eV": 0.88, "onset_above_band_gap_eV": 0.09, "onset_of_direct_absorption_at_10_per_μm_eV": 0.91, "direct_absorption_at_589_nm_per_μm": 15, "efficiency_of_an_ideal_solar_cell_0.5_μm_thick_by_direct_absorption_percent": 24.5}, "ground_state": {"method": "r²SCAN+rVV10", "program": "dft", "energy_above_hull_meV_per_atom": 78, "magnetic_order": "none"}, "notes_on_the_results": {"notes": ["Every transition is moved up by 0.47 eV, which makes the least direct gap 0.88 eV, as in HSE06. The band gap in HSE06 is 0.79 eV, and without phonons nothing is absorbed between the two.", "The transition across r²SCAN+rVV10's least direct gap, at a point near k = (0.19, 0.34, 0.26), is weak: its Kane energy 2|p|²/m is 0.32 eV, as a mean over polarisations. The first transition at that point whose mean Kane energy is 1 eV or more lies 2.47 eV higher. But absorption is strong just above that gap, so the transition across the least direct gap doesn't describe the edge.", "The polarisations' onsets lie close together: their spread, from where one reaches 1 per μm to where all do, is 0.08 eV.", "Up to 8 eV, the mean ε₂, smoothed by 0.1 eV, has peaks of 19 at 1.0 eV, 8.1 at 3.5 eV and 0.78 at 5.5 eV.", "Light of 589 nm lies above the direct gap, so the index there is the real part of a complex one, which we haven't tested and which can change fast with the wavelength. The mean index doesn't rise from 656 nm to 486, where it is 1.95 and 1.94, so it has no Abbe number.", "The mean indices, the absorption, its onsets and the efficiency are from n and k averaged over the three principal polarisations, whose permittivities are the eigenvalues of the complex tensor. The electronic permittivity is the mean of those eigenvalues in the static limit, and so needn't be the mean index squared. At 589 nm the three polarisations have indices of 0.79, 1.75 and 2.76, and coefficients 4πk/λ of 32, 3.2 and 10 per μm. Where the polarisations differ much, a real film or powder can be far from their mean, depending on its grains' size and orientation. Strong transitions at lower photon energies push at least one polarisation's ε₁ near or below zero there. Local fields and those transitions' lifetimes would move and weaken that resonance, so the values at this wavelength are only rough.", "Sunlight (AM1.5G) offers 54.8 mA/cm² above the band gap of 0.79 eV, of which a film 500 nm thick on a mirror, with no reflection at its front, absorbs 52.0 by direct transitions. With only the radiative loss of a perfect absorber with that gap, a film's efficiency would be 24.5%. That is as uncertain as the absorption near the edge.", "The shift exceeds the gap that it corrects, so the strength of the absorption near the edge is uncertain. Local fields, which are strong in a molecule or a molecular ion, would lower the index most along its bonds, and can halve the birefringence. If p, d or f levels of I form a band edge, spin–orbit coupling mixes them, which can brighten a weak or forbidden transition, though not one that parity forbids.", "Spin–orbit coupling, which is left out, narrows the least direct gap by 0.13 eV, and may move the onsets by as much.", "The remaining notes are on the crystal's structure and ground state.", "The crystal's relaxation moved far from the starting structure."]}, "run_times": {"this_property": ["HSE06 single point with band energies (10 atoms, 48 k-points, bands at 13 k-points): 36 s on 32 vCPUs (Intel Xeon).", "HSE06 single point (10 atoms, 48 k-points): 20 s on 32 vCPUs (Intel Xeon).", "r²SCAN+rVV10 single point with independent-particle optics (10 atoms, 100 k-points, 112 bands, k·p interpolation between the k-points): 33 s on 16 vCPUs (Intel Xeon).", "r²SCAN+rVV10 single point with independent-particle optics (10 atoms, 100 k-points, 1 k-point for the optics, 14 empty bands): 19 s on 16 vCPUs (Intel Xeon).", "Together these used 44 vCPU-minutes."]}}